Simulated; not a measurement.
{"formula": "Ca2PoI2", "space_group": "P-3m1", "property": "refractive index and optical absorption", "method": {"name": "r²SCAN with spin–orbit coupling, by independent particles, with the shift that would give HSE06's gap without the coupling, and without excitons, local fields or phonons", "program": "dft", "known_error": "In our tests it missed 15 measured gaps of compounds of Tl, Pb or Bi by 0.4 eV on average, mostly too low, and eight refractive indices were 4% too high."}, "notes": ["Each transition is smeared by 0.1 eV, which limits how well an onset is placed.", "Local fields would lower the index and the absorption most for light polarised perpendicular to its layers. In our tests on four layered semiconductors, that index less the one within the layers was 0.2 to 0.6 too high, so a large birefringence may be half the real one, and a small one many times too small or of the wrong sign.", "The remaining notes are on the crystal's structure and ground state.", "Nearly all the compounds of Po from which the hull is built are copies of like elements' compounds, so a missing competing phase is likelier than usual.", "Without spin–orbit coupling, the gap in r²SCAN+rVV10 of a compound of Pb, Bi or Po can be far wider than the real one, as it is in PbTe and Bi₂Te₃.", "With spin–orbit coupling a gap in r²SCAN+rVV10 is usually too narrow, so it needn't be nearer the real one than the gap without."], "caution": "Some of these results are doubtful; see the notes after them.", "values": {"refractive_index_at_long_wavelengths": 2.2, "electronic_permittivity": 4.84, "refractive_index_at_589_nm": 2.35, "refractive_index_at_589_nm_by_polarisation": {"across c": 2.38, "along c": 2.3}, "birefringence_at_long_wavelengths": 0.043, "birefringence_at_589_nm": 0.08, "abbe_number": null, "onset_of_direct_absorption_at_1_per_μm_eV": 3.14, "onset_above_band_gap_eV": 0.77, "onset_of_direct_absorption_at_10_per_μm_eV": 3.27, "direct_absorption_at_589_nm_per_μm": 0, "efficiency_of_an_ideal_solar_cell_0.5_μm_thick_by_direct_absorption_percent": 2.2}, "structure": {"cell": {"a": 4.535, "c": 10.709}, "sites": [["Ca", "2d", "1/3", "2/3", 0.1782], ["Po", "1a", 0, 0, 0], ["I", "2d", "1/3", "2/3", 0.6604]], "relaxed_in": "r²SCAN+rVV10", "starting_structure": "a guess, made by putting other elements into another crystal's structure, with its cell estimated from like compounds, by learned potentials and a fit to DFT's volumes"}, "ground_state": {"method": "r²SCAN+rVV10", "program": "dft", "energy_above_hull_meV_per_atom": 5, "magnetic_order": "none"}, "notes_on_the_results": {"notes": ["Every transition is moved up by 0.26 eV, which without the coupling would make the least direct gap 3.63 eV, as in HSE06. The coupling narrows r²SCAN's least direct gap by 0.49 eV, to 2.88 eV, which the shift makes 3.14 eV. It narrows r²SCAN's band gap by 0.67 eV, and the same change turns the 3.03 eV in HSE06 into 2.37 eV.", "Some polarisation reaches 1 per μm at 3.14 eV, and at 3.22 eV all of them do, a spread of 0.08 eV. By axis, it is first reached at 3.14 eV across c and 3.22 eV along c.", "Up to 10 eV, the mean ε₂, smoothed by 0.1 eV, has peaks of 4.3 at 3.5 eV and 7.0 at 6.0 eV.", "The mean index rises by 0.1429 from 656 to 486 nm, for an Abbe number of 9.5, which doesn't count, since with phonons the crystal would absorb some of that light across its indirect gap.", "Sunlight (AM1.5G) offers 8.0 mA/cm² above the band gap of 2.37 eV, of which a film 500 nm thick on a mirror, with no reflection at its front, absorbs 1.2 by direct transitions. With only the radiative loss of a perfect absorber with that gap, a film's efficiency would be 2.2%. With so indirect a gap a real film also absorbs with a phonon's help, as silicon does, and could be far more efficient.", "Without the coupling, by the same functional and shift, absorption would reach 1 per μm at 3.63 eV, which is 0.60 eV above its band gap of 3.03 eV; the spread between polarisations would be 0.27 eV; the index at 589 nm would be 2.31; the Abbe number would be 12.4; a film's efficiency would be 0.6%.", "The remaining notes are on the crystal's structure and ground state.", "The crystal's relaxation began in space group C2/m with 5 atoms in the primitive cell, and ended within 0.03 Å of the higher symmetry of space group P-3m1."]}, "run_times": {"this_property": ["r²SCAN single point, 2 runs (5 atoms): 9 s (50 k-points) and 21 s (192 k-points) on 4 vCPUs (Intel Xeon).", "r²SCAN single point with band energies, 2 runs (5 atoms, 50 k-points): 11 s (bands at 17 k-points) and 21 s (bands at 102 k-points) on 4 vCPUs (Intel Xeon).", "HSE06 single point with band energies (5 atoms, 50 k-points, bands at 4 k-points): 26 s on 16 vCPUs (Intel Xeon).", "r²SCAN+SOC single point with band energies (5 atoms, 50 k-points, with a search for the band edges over many further k-points): 2.0 min on 16 vCPUs (Intel Xeon).", "r²SCAN+SOC single point with independent-particle optics (5 atoms, 128 k-points, 3,456-point k-mesh for the optics, 86 empty bands): 16 min on 32 vCPUs (Intel Xeon).", "r²SCAN single point with independent-particle optics (5 atoms, 128 k-points, 3,456-point k-mesh for the optics, 43 empty bands): 2.6 min on 16 vCPUs (Intel Xeon).", "r²SCAN single point with independent-particle optics (5 atoms, 108 k-points, 43 empty bands, k·p interpolation between the k-points): 5.3 min on 4 vCPUs (Intel Xeon).", "Together these used 10 vCPU-hours."]}}